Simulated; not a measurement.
{"formula": "Na2CaSnTe4", "space_group": "P2/m", "property": "relaxed structure and formation energy", "method": {"name": "r²SCAN+rVV10", "program": "dft"}, "notes": ["A learned potential took the relaxation's first steps, and DFT finished it. No distortion of lower symmetry was looked for, except any that an order of spins or orbitals brings, so the crystal may be unstable against one.", "The values with spin–orbit coupling rest on a further run, with no atom moved. All the others leave it out.", "The hull is built from a list of measured and predicted phases of these elements, in the same method. Most of those were relaxed by a learned potential and then loosely by DFT, which in a few left the potential's cell as it was.", "The states at the Fermi level are averaged over about 0.1 eV.", "A label such as Na1 counts that element's sites, in the structure's order.", "The formation energy is relative to bcc Na, fcc Ca, grey Sn and trigonal Te.", "Our list of phases has no other structure of this formula, so none was compared."], "structure": {"cell": {"a": 7.691, "b": 4.293, "c": 7.861, "beta": 107.71}, "sites": [["Na", "1a", 0, 0, 0], ["Na", "1e", 0.5, 0.5, 0], ["Ca", "1f", 0, 0.5, 0.5], ["Sn", "1g", 0.5, 0, 0.5], ["Te", "2m", 0.2627, 0, 0.7336], ["Te", "2n", 0.2677, 0.5, 0.2684]], "relaxed_in": "r²SCAN+rVV10", "before_relaxation": {"source": "a calculated one from the Alexandria database", "space_group": "P2/m", "cell": {"a": 7.8, "b": 4.302, "c": 8.021, "beta": 107.24}, "sites": [["Na", "1a", 0, 0, 0], ["Na", "1e", 0.5, 0.5, 0], ["Ca", "1f", 0, 0.5, 0.5], ["Sn", "1g", 0.5, 0, 0.5], ["Te", "2m", 0.2592, 0, 0.7325], ["Te", "2n", 0.2688, 0.5, 0.2721]]}}, "values": {"formation_energy_eV_per_atom": -0.933, "energy_above_hull_meV_per_atom": 64, "cohesive_energy_eV_per_atom": 3.18, "band_gap_eV": 0.0, "states_at_fermi_level_per_eV_per_atom": 0.22, "unenhanced_sommerfeld_coefficient_mJ_per_K2_per_mol_of_atoms": 0.52, "density_g_per_cm3": 4.8, "volume_Å3_per_atom": 30.91, "magnetic_order": "none", "formation_energy_with_spin_orbit_eV_per_atom": -0.934, "band_gap_with_spin_orbit_eV": 0.0, "states_at_fermi_level_with_spin_orbit_per_eV_per_atom": 0.27, "dimensions_of_bonding": 3, "is_polar": false, "nearest_neighbours_Å": {"Sn–Te": 2.96, "Ca–Te": 3.13, "Na–Te": 3.15}, "neighbours": {"Na1": "6 Te (4 at 3.26 and 2 at 3.32 Å) [NaTe₆ octahedron, angles 82 to 98°]", "Na2": "6 Te (2 at 3.15 and 4 at 3.16 Å) [NaTe₆ octahedron, angles 84 to 96°]", "Ca": "6 Te (4 at 3.13 and 2 at 3.14 Å) [CaTe₆ octahedron, angles 85 to 95°]", "Sn": "6 Te (2 at 2.96 and 4 at 3.02 Å) [SnTe₆ octahedron]", "Te1": "1 Sn at 2.96 Å, 2 Ca at 3.13 Å and 3 Na (2 at 3.16 and 1 at 3.32 Å)", "Te2": "2 Sn at 3.02 Å, 1 Ca at 3.14 Å and 3 Na (1 at 3.15 and 2 at 3.26 Å)"}, "lowest_mixture_of_other_formulas": [{"formula": "Na4SnTe4", "space_group": "P2_12_12_1", "share_of_atoms": 0.463, "formation_energy_eV_per_atom": -0.844, "structure_is_from": "the Materials Project"}, {"formula": "CaTe", "space_group": "Fm-3m", "share_of_atoms": 0.25, "formation_energy_eV_per_atom": -1.927, "structure_is_from": "the Materials Project"}, {"formula": "NaSn4Te5", "space_group": "Immm", "share_of_atoms": 0.184, "formation_energy_eV_per_atom": -0.415, "structure_is_from": "Alexandria"}, {"formula": "NaTe3", "space_group": "P-3c1", "share_of_atoms": 0.103, "formation_energy_eV_per_atom": -0.471, "structure_is_from": "the Materials Project"}], "energy_above_that_mixture_meV_per_atom": 64}, "notes_on_the_results": {"notes": ["Through its 6 Te, Na1 shares edges with 6 Na, 4 Ca and 2 Sn, and corners with 6 Sn. Through its 6 Te, Na2 shares edges with 6 Na, 2 Ca and 4 Sn, and corners with 6 Ca. Through its 6 Te, Ca shares edges with 6 Na, 2 Ca and 4 Sn, and corners with 6 Na. Through its 6 Te, Sn shares edges with 6 Na, 4 Ca and 2 Sn, and corners with 6 Na.", "No moments survive from a start with parallel spins.", "It has no gap, as the valence and conduction bands overlap, by at least 0.64 eV.", "With spin–orbit coupling it has no gap, as the valence and conduction bands overlap by at least 0.60 eV. Without it there is none, as they overlap by at least 0.64 eV. The two overlaps come from different k-points, so a change in them needn't all be the coupling's."], "on_the_method": {"known_error": "On compounds with a large volume per atom in our tests, it missed measured formation enthalpies by 0.06 eV per atom and volumes by 1.7% on average. Its competing phases and elements may have used any of our builds. Put on one zero, their energies agreed within 0.13 meV per atom in nine of ten, but about one magnetic run in fifty ended in another state."}}, "run_times": {"relaxation_and_ground_state": ["The learned potential PET-MAD, first guess at the structure, which DFT may not use (8 atoms): 18 s on 4 vCPUs (AMD EPYC).", "r²SCAN+rVV10 single point, 2 runs (8 atoms): 6 s (120 k-points, light settings) and 7 s (36 k-points, spin-polarised) on 4 vCPUs (AMD EPYC).", "r²SCAN+rVV10 single point, 2 runs (8 atoms): 5 s (120 k-points, spin-polarised, light settings) and 15 s (384 k-points) on 16 vCPUs.", "r²SCAN+rVV10 relaxation (8 atoms, 144 k-points, 6 steps): 41 s on 16 vCPUs (Intel Xeon).", "r²SCAN+rVV10 single point with band energies, 3 runs (8 atoms, 200 k-points): from 7 s (bands at 270 k-points) to 30 s (bands at 34 k-points) on 16 vCPUs, summing to 44 s.", "r²SCAN+rVV10 single point with density of states (8 atoms, 80 k-points, 640-point k-mesh for the density of states): 9 s on 16 vCPUs (Intel Xeon).", "r²SCAN+rVV10+SOC single point with density of states (8 atoms, 80 k-points, 640-point k-mesh for the density of states): 19 s on 16 vCPUs (AMD EPYC).", "r²SCAN+rVV10+SOC single point with band energies (8 atoms, 80 k-points, bands at 16 k-points): 8 s on 16 vCPUs (AMD EPYC).", "Together these used 40 vCPU-minutes."]}}